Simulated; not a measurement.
{"formula": "Sr2Ca2In2N", "space_group": "I4_1/amd", "property": "plasma frequency and Fermi velocity", "method": {"name": "r²SCAN", "program": "The DFT code and BoltzTraP2 26.3.1", "known_error": "In our tests on 28 metals, its plasma frequencies missed the measured ones by 13% in the median and were mostly too high, most of all in the magnets Fe and FeSn, at 1.7 and 2.6 times the measured."}, "notes": ["BoltzTraP2 interpolated the bands from 72 irreducible k-points. The sums over the Fermi surface are at 300 K, without spin–orbit coupling. The plasma frequency is Drude's, unscreened. All electrons are taken to have one mean free path λ, which isn't calculated. Correlations that make electrons heavier are left out."], "values": {"plasma_frequency_eV": 2.27, "rms_fermi_velocity_1e5_m_per_s": 4.27, "resistivity_times_mean_free_path_1e-16_ohm_m2": 42.8, "lowest_plasma_frequency_eV": 1.67, "highest_plasma_frequency_eV": 2.51, "resistivity_times_mean_free_path_along_best_axis_1e-16_ohm_m2": 33.1, "resistivity_times_mean_free_path_along_worst_axis_1e-16_ohm_m2": 102}, "structure": {"origin_choice": 2, "cell": {"a": 5.199, "c": 28.493}, "sites": [["Sr", "8e", 0, 0.25, 0.1266], ["Ca", "8e", 0, 0.25, 0.7928], ["In", "8e", 0, 0.25, 0.2829], ["N", "4a", 0, 0.75, 0.125]], "relaxed_in": "r²SCAN", "starting_structure": "a calculated one, made by putting other elements into a structure from the Materials Project or the Crystallography Open Database and relaxing it with the learned potential PET-OMat"}, "ground_state": {"method": "r²SCAN", "program": "dft", "energy_above_hull_meV_per_atom": 10, "magnetic_order": "none"}, "notes_on_the_results": {"notes": ["The plasma frequency is 2.51 eV in the ab plane and 1.67 along c, with a root mean square of 2.27. On their own k-mesh, these sums have 0.30 states per eV and atom at the Fermi level.", "The resistivity times λ is 33.1 × 10⁻¹⁶ Ω m² in the ab plane and 102 along c, with a harmonic mean of 42.8."]}, "run_times": {"this_property": ["r²SCAN single point with band energies, 3 runs (14 atoms, 128 k-points): from 10 s (bands at 30 k-points) to 33 s (bands at 320 k-points) on 16 vCPUs (AMD EPYC), summing to 57 s.", "BoltzTraP2, band interpolation and Boltzmann transport, 2 runs (14 atoms, 5 bands): 2 s (30 irreducible k-points) and 3 s (72 irreducible k-points) on 4 vCPUs (AMD EPYC).", "Together these used 16 vCPU-minutes."]}}